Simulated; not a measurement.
{"material": "Pt(111) on ZrSiO₄(100) (zircon structure)", "family": "metal films on oxides and halides", "design": {"metal": "Pt(111)", "substrate": "ZrSiO4(100)"}, "interface": "Pt(111) on ZrSiO₄(100) (zircon structure)", "metal_structure": "fcc", "model": "A clean film on a clean face, at 0 K. It is strained to a common cell with at least six of its atoms to a layer, and never to a smaller one or a multiple of that, even where the two lattices match, so it usually meets the face at many different sites. The work of adhesion is the work to part them, or twice the metal's surface energy if that is less. The contact angle follows from it by the Young–Dupré equation.", "method": "r²SCAN+rVV10 with PAW at 450 eV, in the DFT code. The learned potential PET-MAD searched for the face's reconstruction and the film's placing, and DFT relaxed the lowest that it found, with the ceramic's lower half held and the film's outer layers rigid. There is no dipole correction. Each material's crystal and surface energy, and an insulator's band edges, were calculated once beforehand, and aren't among this design's timed runs.", "check_against_measurements": {"summary": "The work of adhesion was compared with published wetting, mostly read at second hand (Harding 1970, Ogino 1973, Li 1992, Gladkikh 2015, and others). Nearly all is of liquid drops, whose works were divided by 0.78, the median ratio of the liquids' measured tensions to the calculated surface energies. On 46 pairs, changes were 0.73 J/m² off, against 0.84 for predicting none, but changes of substrate alone were no better than predicting none, and Fe, Co and Ni on silica came out about 1 J/m² too low. So the least change is supported only for a change of metal. A single contact angle, fitted to all pairs, does better, at 0.60. Pairs that reacted in the laboratory were left out, though some are allowed here, such as Ti on MgO. The angle was not scored, and the height and the barrier are unchecked. Three pairs that were found later, on Y₂O₃ and BaTiO₃, were missed by 0.4 to 0.6 J/m², and leave those figures nearly as they are. Only 16 of the listed crystals were compared, so the rest are unchecked, as are films of Sb, Bi and compounds.", "properties": {"work of adhesion": {"bar": "missed, with an error in a change of 0.73 J/m² where at most 0.45 was allowed, and 73% of signs right where 80% were needed", "least_change_taken_as_resolved": "0.8 J/m²"}}, "failed": {"a work of adhesion's change between two substrates": "an error in a change of 0.68 J/m², against a bar of 0.45 and 0.60 for predicting no change"}}, "warnings": ["To fit the cell, the film is strained by over 7% in one direction, far more than a thick film would hold. The work to part is that strained film's, while the metal's surface energy, which sets the contact angle and caps the work of adhesion, is the unstrained one."], "work_of_adhesion_J_per_m2": 0.91, "work_to_part_J_per_m2": 0.91, "work_to_part_before_sides_relax_J_per_m2": 1.28, "work_to_part_by_PET_MAD_J_per_m2": 0.51, "given_back_as_sides_relax_J_per_m2": {"film": 0.09, "ceramic": 0.29}, "contact_angle_degrees": 125, "metal_surface_energy_J_per_m2": 2.1, "ceramic_surface_energy_mean_of_both_faces_J_per_m2": 1.28, "first_layer_above_highest_ceramic_atom_angstrom": 2.0, "first_layer_to_nearest_ceramic_atom": {"Pt–O": {"least_angstrom": 2.1, "mean_angstrom": 2.76, "film_atoms": 12, "film_atoms_near_the_least": 4, "near_means_within_angstrom": 0.35}, "Pt–Zr": {"least_angstrom": 2.88, "mean_angstrom": 3.61, "film_atoms": 12, "film_atoms_near_the_least": 1, "near_means_within_angstrom": 0.35}, "Pt–Si": {"least_angstrom": 3.23, "mean_angstrom": 3.65, "film_atoms": 12, "film_atoms_near_the_least": 6, "near_means_within_angstrom": 0.35}}, "in_the_top_angstrom_of_a_cell_of_the_bare_face": "2 O", "area_angstrom2": 79.1, "film_principal_strains": [0.0776, -0.0838], "angle_as_laid_between_film_shortest_in_plane_bond_and_face_shortest_repeat_degrees": 0.0, "k_mesh": [4, 2, 1], "electron_barrier_with_HSE06_edges_eV": 2.79, "ceramic_HSE06_gap_on_its_mesh_eV": 6.51, "barrier_range_over_the_middle_atoms_eV": 0.52, "barrier_definition": "The bulk's HSE06 conduction edge, lined up on the electrostatic potential at the slab's middle atoms, less the slab's r²SCAN+rVV10 Fermi level. The range is the span of those atoms' line-ups. That span is between single sites of a thin, relaxed slab, and isn't the mean's error. In 173 test designs the innermost atoms alone moved the mean by at most about 0.25 eV.", "bulk_HSE06_and_r2SCAN_edges_seconds_on_16_CPUs": 24, "structure_relaxed_by_PET_MAD": {"cell_angstrom": [[5.982, 0.0, 0.0], [0.0, 13.215, 0.0], [0.0, 0.0, 28.778]], "elements": ["O", "O", "O", "O", "Zr", "Zr", "Si", "Si", "O", "O", "O", "O", "Zr", "Zr", "Si", "Si", "O", "O", "O", "O", "O", "O", "O", "O", "O", "O", "O", "O", "Zr", "Zr", "Si", "Si", "O", "O", "O", "O", "Zr", "Zr", "Si", "Si", "O", "O", "O", "O", "O", "O", "O", "O", "O", "O", "O", "O", "Zr", "Zr", "Si", "Si", "O", "O", "O", "O", "Zr", "Zr", "Si", "Si", "O", "O", "O", "O", "O", "O", "O", "O", "Pt", "Pt", "Pt", "Pt", "Pt", "Pt", "Pt", "Pt", "Pt", "Pt", "Pt", "Pt", "Pt", "Pt", "Pt", "Pt", "Pt", "Pt", "Pt", "Pt", "Pt", "Pt", "Pt", "Pt", "Pt", "Pt", "Pt", "Pt", "Pt", "Pt", "Pt", "Pt", "Pt", "Pt", "Pt", "Pt", "Pt", "Pt", "Pt", "Pt", "Pt", "Pt", "Pt", "Pt", "Pt", "Pt", "Pt", "Pt"], "positions_angstrom": [[2.499, 1.65, 5.501], [2.499, 8.258, 5.501], [3.483, 4.954, 5.5], [3.483, 11.562, 5.5], [5.163, 4.954, 6.722], [5.163, 11.561, 6.722], [3.704, 1.65, 6.563], [3.704, 8.258, 6.563], [4.842, 2.841, 6.546], [4.842, 9.449, 6.546], [4.843, 0.46, 6.547], [4.843, 7.068, 6.547], [0.819, 1.65, 6.723], [0.819, 8.258, 6.723], [2.278, 4.953, 6.563], [2.278, 11.56, 6.563], [1.141, 6.144, 6.547], [1.141, 12.751, 6.547], [1.14, 3.763, 6.546], [1.14, 10.371, 6.546], [2.723, 1.651, 7.91], [2.723, 8.258, 7.91], [3.261, 4.954, 7.909], [3.261, 11.562, 7.909], [5.646, 4.955, 8.768], [5.646, 11.562, 8.768], [0.336, 1.653, 8.768], [0.336, 8.26, 8.768], [2.243, 1.652, 9.986], [2.243, 8.259, 9.986], [0.748, 4.956, 9.986], [0.748, 11.563, 9.986], [1.818, 6.174, 9.986], [1.818, 12.781, 9.986], [1.818, 3.737, 9.986], [1.818, 10.345, 9.986], [3.739, 4.956, 9.986], [3.739, 11.563, 9.986], [5.235, 1.652, 9.986], [5.235, 8.259, 9.986], [4.164, 2.87, 9.986], [4.164, 9.478, 9.986], [4.164, 0.434, 9.986], [4.164, 7.041, 9.986], [5.663, 4.959, 11.222], [5.661, 11.562, 11.22], [0.321, 1.657, 11.21], [0.322, 8.26, 11.227], [2.668, 1.66, 12.058], [2.686, 8.262, 12.087], [3.315, 4.988, 12.089], [3.311, 11.532, 12.077], [5.242, 4.945, 13.294], [5.239, 11.582, 13.289], [3.696, 1.655, 13.32], [3.788, 8.264, 13.286], [4.801, 2.854, 13.312], [4.857, 9.486, 13.307], [4.806, 0.462, 13.296], [4.859, 7.042, 13.31], [0.706, 1.656, 13.254], [0.797, 8.265, 13.339], [2.257, 4.923, 13.328], [2.251, 11.606, 13.312], [1.189, 6.152, 13.384], [1.135, 12.787, 13.239], [1.14, 3.741, 13.259], [1.186, 10.377, 13.384], [2.501, 1.642, 14.42], [2.702, 8.268, 14.479], [3.391, 4.793, 14.482], [3.386, 11.763, 14.455], [4.871, 14.88, 16.462], [7.758, 14.86, 16.428], [6.286, 17.082, 16.335], [4.911, 19.292, 16.546], [9.309, 17.129, 16.488], [7.686, 19.308, 16.598], [6.27, 21.473, 16.269], [4.923, 23.659, 16.536], [9.324, 21.491, 16.489], [7.683, 23.678, 16.608], [6.254, 12.66, 16.33], [9.362, 12.586, 16.463], [4.778, 13.311, 18.726], [7.838, 13.289, 18.72], [6.363, 15.47, 18.696], [4.853, 17.678, 18.784], [9.304, 15.536, 18.702], [7.79, 17.7, 18.793], [6.291, 19.924, 18.817], [4.776, 22.087, 18.727], [9.298, 19.891, 18.771], [7.779, 22.096, 18.788], [6.285, 24.333, 18.827], [9.295, 24.288, 18.798], [4.816, 11.746, 21.011], [7.807, 11.746, 21.011], [6.311, 13.949, 21.011], [4.816, 16.151, 21.011], [9.302, 13.949, 21.011], [7.807, 16.151, 21.011], [6.311, 18.354, 21.011], [4.816, 20.556, 21.011], [9.302, 18.354, 21.011], [7.807, 20.556, 21.011], [6.311, 22.759, 21.011], [9.302, 22.759, 21.011], [4.816, 14.683, 23.278], [7.807, 14.683, 23.278], [6.311, 16.885, 23.278], [4.816, 19.088, 23.278], [9.302, 16.885, 23.278], [7.807, 19.088, 23.278], [6.311, 21.29, 23.278], [4.816, 23.493, 23.278], [9.302, 21.29, 23.278], [7.807, 23.493, 23.278], [6.311, 12.48, 23.278], [9.302, 12.48, 23.278]]}, "structure_relaxed_by_DFT": {"cell_angstrom": [[5.982, 0.0, 0.0], [0.0, 13.215, 0.0], [0.0, 0.0, 28.778]], "elements": ["O", "O", "O", "O", "Zr", "Zr", "Si", "Si", "O", "O", "O", "O", "Zr", "Zr", "Si", "Si", "O", "O", "O", "O", "O", "O", "O", "O", "O", "O", "O", "O", "Zr", "Zr", "Si", "Si", "O", "O", "O", "O", "Zr", "Zr", "Si", "Si", "O", "O", "O", "O", "O", "O", "O", "O", "O", "O", "O", "O", "Zr", "Zr", "Si", "Si", "O", "O", "O", "O", "Zr", "Zr", "Si", "Si", "O", "O", "O", "O", "O", "O", "O", "O", "Pt", "Pt", "Pt", "Pt", "Pt", "Pt", "Pt", "Pt", "Pt", "Pt", "Pt", "Pt", "Pt", "Pt", "Pt", "Pt", "Pt", "Pt", "Pt", "Pt", "Pt", "Pt", "Pt", "Pt", "Pt", "Pt", "Pt", "Pt", "Pt", "Pt", "Pt", "Pt", "Pt", "Pt", "Pt", "Pt", "Pt", "Pt", "Pt", "Pt", "Pt", "Pt", "Pt", "Pt", "Pt", "Pt", "Pt", "Pt"], "positions_angstrom": [[2.499, 1.65, 5.501], [2.499, 8.258, 5.501], [3.483, 4.954, 5.5], [3.483, 11.562, 5.5], [5.163, 4.954, 6.722], [5.163, 11.561, 6.722], [3.704, 1.65, 6.563], [3.704, 8.258, 6.563], [4.842, 2.841, 6.546], [4.842, 9.449, 6.546], [4.843, 0.46, 6.547], [4.843, 7.068, 6.547], [0.819, 1.65, 6.723], [0.819, 8.258, 6.723], [2.278, 4.953, 6.563], [2.278, 11.56, 6.563], [1.141, 6.144, 6.547], [1.141, 12.751, 6.547], [1.14, 3.763, 6.546], [1.14, 10.371, 6.546], [2.723, 1.651, 7.91], [2.723, 8.258, 7.91], [3.261, 4.954, 7.909], [3.261, 11.562, 7.909], [5.646, 4.955, 8.768], [5.646, 11.562, 8.768], [0.336, 1.653, 8.768], [0.336, 8.26, 8.768], [2.243, 1.652, 9.986], [2.243, 8.259, 9.986], [0.748, 4.956, 9.986], [0.748, 11.563, 9.986], [1.818, 6.174, 9.986], [1.818, 12.781, 9.986], [1.818, 3.737, 9.986], [1.818, 10.345, 9.986], [3.739, 4.956, 9.986], [3.739, 11.563, 9.986], [5.235, 1.652, 9.986], [5.235, 8.259, 9.986], [4.164, 2.87, 9.986], [4.164, 9.478, 9.986], [4.164, 0.434, 9.986], [4.164, 7.041, 9.986], [5.657, 4.957, 11.212], [5.656, 11.564, 11.211], [0.33, 1.654, 11.196], [0.329, 8.26, 11.213], [2.675, 1.656, 12.04], [2.688, 8.262, 12.061], [3.31, 4.99, 12.063], [3.304, 11.535, 12.054], [5.235, 4.95, 13.293], [5.231, 11.582, 13.287], [3.703, 1.659, 13.303], [3.796, 8.266, 13.25], [4.809, 2.855, 13.282], [4.859, 9.492, 13.268], [4.812, 0.465, 13.281], [4.858, 7.038, 13.276], [0.715, 1.659, 13.238], [0.805, 8.266, 13.358], [2.253, 4.923, 13.3], [2.249, 11.611, 13.291], [1.192, 6.152, 13.382], [1.128, 12.789, 13.226], [1.134, 3.743, 13.231], [1.19, 10.381, 13.383], [2.492, 1.657, 14.392], [2.715, 8.274, 14.446], [3.396, 4.772, 14.442], [3.396, 11.779, 14.422], [4.845, 14.878, 16.481], [7.803, 14.88, 16.416], [6.268, 17.08, 16.354], [4.894, 19.302, 16.52], [9.302, 17.147, 16.46], [7.697, 19.326, 16.57], [6.258, 21.479, 16.187], [4.917, 23.676, 16.5], [9.328, 21.506, 16.453], [7.698, 23.661, 16.578], [6.279, 12.68, 16.378], [9.324, 12.594, 16.45], [4.779, 13.308, 18.717], [7.842, 13.294, 18.692], [6.36, 15.488, 18.68], [4.848, 17.691, 18.751], [9.305, 15.539, 18.68], [7.789, 17.709, 18.743], [6.292, 19.94, 18.768], [4.791, 22.098, 18.69], [9.301, 19.894, 18.716], [7.775, 22.091, 18.747], [6.291, 24.344, 18.776], [9.295, 24.28, 18.744], [4.813, 11.728, 20.966], [7.804, 11.728, 20.966], [6.309, 13.93, 20.966], [4.813, 16.133, 20.966], [9.3, 13.93, 20.966], [7.804, 16.133, 20.966], [6.309, 18.335, 20.966], [4.813, 20.538, 20.966], [9.3, 18.335, 20.966], [7.804, 20.538, 20.966], [6.309, 22.74, 20.966], [9.3, 22.74, 20.966], [4.813, 14.664, 23.233], [7.804, 14.664, 23.233], [6.309, 16.867, 23.233], [4.813, 19.07, 23.233], [9.3, 16.867, 23.233], [7.804, 19.07, 23.233], [6.309, 21.272, 23.233], [4.813, 23.474, 23.233], [9.3, 21.272, 23.233], [7.804, 23.474, 23.233], [6.309, 12.462, 23.233], [9.3, 12.462, 23.233]]}, "run_times": ["search of a film's placings with PET-MAD (120 atoms): 120 s on 16 vCPUs (AMD EPYC).", "r²SCAN+rVV10 relaxation of a slab, 5 runs (48 to 120 atoms): 70 to 670 s each on 16 vCPUs (AMD EPYC, Intel Xeon).", "r²SCAN+rVV10 levels of a slab (120 atoms): 71 s on 16 vCPUs (AMD EPYC)."]}